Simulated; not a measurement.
{"formula": "Sc4CN", "space_group": "P2/m", "property": "relaxed structure and formation energy", "method": {"name": "r²SCAN", "program": "dft", "known_error": "On alloys and other crystals with few anions or none in our tests, it missed measured formation enthalpies by 0.05 eV per atom and volumes by 1.5% on average. Its competing phases and elements may have used any of our builds. Put on one zero, their energies agreed within 0.13 meV per atom in nine of ten, but about one magnetic run in fifty ended in another state."}, "notes": ["A learned potential took the relaxation's first steps, and DFT finished it. No distortion of lower symmetry was looked for, except any that an order of spins or orbitals brings, so the crystal may be unstable against one.", "The hull is built from a list of measured and predicted phases of these elements, in the same method. Most of those were relaxed by a learned potential and then loosely by DFT, which in a few left the potential's cell as it was.", "In our tests the cohesive energies of 22 transition metals missed by 0.4 eV per atom on average, and a compound carries its elements' errors in proportion.", "The states at the Fermi level are averaged over about 0.1 eV.", "A label such as Sc1 counts that element's sites, in the structure's order.", "The formation energy is relative to hcp Sc (ferromagnetic in r²SCAN, unlike the real metal; the moments lower that metal by about 40 meV per Sc atom), graphite and N₂ molecules.", "Our list of phases has no other structure of this formula, so none was compared."], "caution": "Some of these results are doubtful; see the notes after them.", "structure": {"cell": {"a": 5.471, "b": 3.281, "c": 5.672, "beta": 90.06}, "sites": [["Sc", "2m", 0.2231, 0, 0.3356], ["Sc", "2n", 0.2266, 0.5, 0.8309], ["C", "1a", 0, 0, 0], ["N", "1f", 0, 0.5, 0.5]], "relaxed_in": "r²SCAN", "before_relaxation": {"source": "a calculated one from the Alexandria database", "space_group": "P2/m", "cell": {"a": 5.525, "b": 3.279, "c": 5.671, "beta": 90.72}, "sites": [["Sc", "2m", 0.2209, 0, 0.3379], ["Sc", "2n", 0.2241, 0.5, 0.8333], ["C", "1a", 0, 0, 0], ["N", "1f", 0, 0.5, 0.5]]}}, "values": {"formation_energy_eV_per_atom": -0.992, "energy_above_hull_meV_per_atom": 31, "cohesive_energy_eV_per_atom": 5.74, "band_gap_eV": 0.0, "states_at_fermi_level_per_eV_per_atom": 0.63, "unenhanced_sommerfeld_coefficient_mJ_per_K2_per_mol_of_atoms": 1.48, "density_g_per_cm3": 3.36, "volume_Å3_per_atom": 16.97, "magnetic_order": "antiferromagnetic", "kind_of_order_is_decided_in_this_method": true, "net_moment_μB_per_formula_unit": 0.0, "dimensions_of_bonding": 3, "is_polar": false, "nearest_neighbours_Å": {"Sc–N": 2.25, "Sc–C": 2.26}, "neighbours": {"Sc1": "2 N at 2.25 Å, 1 C at 2.26 Å and 12 Sc at 3.07 to 3.56 Å", "Sc2": "1 N at 2.25 Å, 2 C at 2.27 Å and 12 Sc at 3.10 to 3.56 Å", "C": "6 Sc (2 at 2.26 and 4 at 2.27 Å) [CSc₆ octahedron, angles 86 to 94°]", "N": "6 Sc at 2.25 Å [NSc₆ octahedron, angles 86 to 94°]"}, "lowest_mixture_of_other_formulas": [{"formula": "Sc2C", "space_group": "R-3m", "share_of_atoms": 0.5, "formation_energy_eV_per_atom": -0.579, "structure_is_by_analogy": true}, {"formula": "Sc6N5", "space_group": "C2/m", "share_of_atoms": 0.367, "formation_energy_eV_per_atom": -2.002, "structure_is_from": "Alexandria"}, {"formula": "Sc", "share_of_atoms": 0.133}], "energy_above_that_mixture_meV_per_atom": 31}, "notes_on_the_results": {"notes": ["Through its 1 C and 2 N, Sc1 shares edges with 3 Sc, and corners with 9 Sc (Sc–N/C–Sc 93 to 180°). Through its 2 C and 1 N, Sc2 shares edges with 3 Sc, and corners with 9 Sc (Sc–N/C–Sc 93 to 180°).", "The relaxed crystal is itself among the listed phases, one from Alexandria.", "Only some starts reach its moments, and DFT often gives such a metal moments that the real one lacks, so this one's may not be real."]}, "run_times": {"relaxation_and_ground_state": ["The learned potential PET-MAD, first guess at the structure, which DFT may not use (6 atoms): 22 s on 4 vCPUs (AMD EPYC).", "r²SCAN single point, 9 runs (6 atoms): from 9 s (320 k-points, light settings) to 30 s (320 k-points, spin-polarised, light settings) on 4 vCPUs (AMD EPYC), summing to 2.7 min.", "r²SCAN single point, 6 runs (spin-polarised): from 11 s (12 atoms, 180 k-points, light settings) to 35 s (6 atoms, 882 k-points) on 16 vCPUs (AMD EPYC), summing to 1.8 min.", "r²SCAN relaxation, 4 runs (6 atoms): from 6 s (350 k-points, 3 steps) to 22 s (400 k-points, spin-polarised, 5 steps) on 16 vCPUs (AMD EPYC), summing to 56 s.", "r²SCAN single point with band energies (6 atoms, 882 k-points, bands at 540 k-points, spin-polarised): 28 s on 16 vCPUs (AMD EPYC).", "Together these used 63 vCPU-minutes."]}}